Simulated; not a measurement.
{"formula": "Mg30SnVO32", "space_group": "P4/mmm", "property": "electric field gradients and quadrupole couplings", "method": {"name": "r²SCAN+U (U = 1 eV on V)", "program": "dft", "known_error": "In our tests on 74 crystals, none a known magnet or with a U, 83 quadrupole couplings lay typically 10% from the measured ones, but small ones can be far off, and in four salts with nearly degenerate d orbitals Fe's Mössbauer splittings were mostly 1.6 to 3 times too large."}, "notes": ["The gradients are for atoms at rest. Vzz is the tensor's principal value of largest size. A coupling is the size of eQVzz/h, for the isotope's tabulated quadrupole moment Q (Stone, IAEA, INDC(NDS)-0833, 2021). A site's number counts its element's sites in the structure's order.", "Spin–orbit coupling is left out, which can move the gradients at and beside Sn. In our tests it moved some heavy elements' by next to nothing, and Bi's in Bi₂Se₃ by over half.", "The gradients are those of the magnetic state, whose order, uneven filling of the orbitals or slight distortion can give a site a gradient or an asymmetry that the structure's symmetry forbids. Where it makes a site's atoms differ, the largest is given. An NQR line leaves out the hyperfine field of that order, which would split it.", "The remaining notes are on the crystal's structure and ground state.", "In our tests on oxides, the gap in r²SCAN with a U missed measured ones by 0.5 eV on average, and was about as often too wide as too narrow.", "r²SCAN+U can choose the wrong magnetic order, or give one to a crystal that really has none."], "caution": "Some of these results are doubtful; see the notes after them.", "structure": {"cell": {"a": 8.505, "c": 8.501}, "sites": [["Mg", "1a", 0, 0, 0], ["Mg", "1c", 0.5, 0.5, 0], ["Mg", "2e", 0, 0.5, 0.5], ["Mg", "2f", 0, 0.5, 0], ["Mg", "4j", 0.2505, 0.2505, 0], ["Mg", "4k", 0.2539, 0.2539, 0.5], ["Mg", "8s", 0.2544, 0, 0.2456], ["Mg", "8t", 0.25, 0.5, 0.2491], ["Sn", "1b", 0, 0, 0.5], ["V", "1d", 0.5, 0.5, 0.5], ["O", "2g", 0, 0, 0.2293], ["O", "2h", 0.5, 0.5, 0.2453], ["O", "4i", 0, 0.5, 0.246], ["O", "4l", 0.2533, 0, 0], ["O", "4m", 0.2703, 0, 0.5], ["O", "4n", 0.2507, 0.5, 0], ["O", "4o", 0.2484, 0.5, 0.5], ["O", "8r", 0.2499, 0.2499, 0.2504]], "relaxed_in": "r²SCAN+U (U = 1 eV on V)", "starting_structure": "a calculated one from the Materials Project"}, "values": {"sites": {"Mg1": {"Vzz_1e21_V_per_m2": -2.86, "asymmetry": 0.0, "isotope": "25Mg", "quadrupole_coupling_size_MHz": 13.8, "highest_NQR_line_MHz": 4.13}, "Mg2": {"Vzz_1e21_V_per_m2": -0.26, "asymmetry": 0.0, "isotope": "25Mg", "quadrupole_coupling_size_MHz": 1.25, "highest_NQR_line_MHz": 0.374}, "Mg3": {"Vzz_1e21_V_per_m2": -2.65, "asymmetry": 0.2, "isotope": "25Mg", "quadrupole_coupling_size_MHz": 12.8, "highest_NQR_line_MHz": 3.8}, "Mg4": {"Vzz_1e21_V_per_m2": 0.48, "asymmetry": 0.28, "isotope": "25Mg", "quadrupole_coupling_size_MHz": 2.29, "highest_NQR_line_MHz": 0.678}, "Mg5": {"Vzz_1e21_V_per_m2": -0.075, "asymmetry": 0.99, "isotope": "25Mg", "quadrupole_coupling_size_MHz": 0.362, "highest_NQR_line_MHz": 0.096}, "Mg6": {"Vzz_1e21_V_per_m2": 0.4, "asymmetry": 0.47, "isotope": "25Mg", "quadrupole_coupling_size_MHz": 1.91, "highest_NQR_line_MHz": 0.552}, "Mg7": {"Vzz_1e21_V_per_m2": 0.27, "asymmetry": 0.88, "isotope": "25Mg", "quadrupole_coupling_size_MHz": 1.29, "highest_NQR_line_MHz": 0.348}, "Mg8": {"Vzz_1e21_V_per_m2": -0.044, "asymmetry": 0.22, "isotope": "25Mg", "quadrupole_coupling_size_MHz": 0.212, "highest_NQR_line_MHz": 0.063}, "Sn": {"Vzz_1e21_V_per_m2": 0.22, "asymmetry": 0.0}, "V": {"Vzz_1e21_V_per_m2": 0.92, "asymmetry": 0.0, "Vzz_axis": "along c (towards a neighbouring O)", "isotope": "51V", "quadrupole_coupling_size_MHz": 1.16, "highest_NQR_line_MHz": 0.248}, "O1": {"Vzz_1e21_V_per_m2": -1.29, "asymmetry": 0.0, "isotope": "17O", "quadrupole_coupling_size_MHz": 0.796, "highest_NQR_line_MHz": 0.239}, "O2": {"Vzz_1e21_V_per_m2": 0.84, "asymmetry": 0.0, "isotope": "17O", "quadrupole_coupling_size_MHz": 0.518, "highest_NQR_line_MHz": 0.155}, "O3": {"Vzz_1e21_V_per_m2": 0.57, "asymmetry": 0.4, "isotope": "17O", "quadrupole_coupling_size_MHz": 0.352, "highest_NQR_line_MHz": 0.102}, "O4": {"Vzz_1e21_V_per_m2": 0.63, "asymmetry": 0.21, "isotope": "17O", "quadrupole_coupling_size_MHz": 0.391, "highest_NQR_line_MHz": 0.116}, "O5": {"Vzz_1e21_V_per_m2": -1.29, "asymmetry": 0.11, "isotope": "17O", "quadrupole_coupling_size_MHz": 0.799, "highest_NQR_line_MHz": 0.239}, "O6": {"Vzz_1e21_V_per_m2": -0.23, "asymmetry": 0.44, "isotope": "17O", "quadrupole_coupling_size_MHz": 0.145, "highest_NQR_line_MHz": 0.042}, "O7": {"Vzz_1e21_V_per_m2": -0.77, "asymmetry": 0.8, "isotope": "17O", "quadrupole_coupling_size_MHz": 0.475, "highest_NQR_line_MHz": 0.13}, "O8": {"Vzz_1e21_V_per_m2": 0.084, "asymmetry": 0.65, "isotope": "17O", "quadrupole_coupling_size_MHz": 0.052, "highest_NQR_line_MHz": 0.015}}}, "ground_state": {"method": "r²SCAN+U", "program": "dft", "energy_above_hull_meV_per_atom": 76, "magnetic_order": "ferromagnetic", "kind_of_order_is_decided_in_this_method": false}, "notes_on_the_results": {"notes": ["By Löwdin's projections, V's d orbitals hold 3.71 electrons, and dxy + dx²−y² − (dxz + dyz)/2 − dz² is +0.01, with z along the axis of Vzz. These counts move charge from anions to cations, so they compare only between sites with like neighbours, and to about 0.03 electron. A positive imbalance makes Vzz more positive, but uneven p orbitals, which aren't counted, often outweigh it.", "Where the asymmetry is near 1, Vzz's sign and axis say little.", "The remaining notes are on the crystal's structure and ground state.", "The magnetic order is undecided, since the lowest states are too close to rank with confidence. The spins lie 8.5 Å or more apart and hardly couple, so they would be paramagnetic at all but the lowest temperatures.", "The gap depends on the order: in r²SCAN+U and on the same k-points, another state, with opposed spins and no net moment, has a gap that is 0.07 eV wider."]}, "run_times": {"this_property": ["r²SCAN+U single point with electric field gradients (64 atoms, 54 k-points, spin-polarised): 99 s on 16 vCPUs (Intel Xeon).", "r²SCAN+U single point (64 atoms, 54 k-points, spin-polarised): 36 s on 16 vCPUs (AMD EPYC).", "Together these used 36 vCPU-minutes."]}}